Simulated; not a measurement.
{"material": "amorphous SiO₂/largely crystalline HfO₂ with an oxide layer of 50% Po and 50% Zr", "family": "dipole layers between amorphous silica and largely crystalline hafnia", "design": {"dopant": "Zr", "codopant": "Po", "share": 50}, "added_cations_1e14_per_cm2": {"Po": 3.63, "Zr": 3.63}, "method": "Learned potentials made this structure. NEP89 quenched the two films, and PET-MAD relaxed them, and then, with every mass set to 25 u, melted the middle of the stack at 5000 K, held it at 3200 K for 4.5 ps, cooled it to 1400 K in 9 ps and then to 100 K, and relaxed it. r²SCAN at 500 eV (PAW, Γ point, dipole correction) then relaxed it for up to 12 steps, towards 0.12 eV/Å. Atoms tagged 0 stayed where the potentials put them, and those tagged 2 moved as one body. The undoped stacks' and crystalline oxides' values were calculated beforehand in the DFT code, with the same PAW files. A threshold shift is the vacuum step of a blank, which is the same stack with a layer of HfO₂, less this stack's.", "check_against_measurements": "This method missed its check: for six elements, differences between mean shifts were 0.32 V off, where 0.25 was allowed and predicting no change gives 0.44. That supports a large change's direction, and not its size. The other quantities are unchecked. No measured shift was compared for Po. No measured shift was compared for Zr.", "limits": "There is no silicon channel, gate metal or fixed charge, and the layer was put at the interface by hand. The potentials have no explicit long-range electrostatics. PET-MAD's energies favour large dipoles more than r²SCAN's do, so it probably exaggerates differences between layers. The slab's free faces can set its gap. The melt's height is fixed by an assumed volume for each oxide, which the added thickness mostly repeats.", "note": "This is one small glass. Its step scatters from glass to glass by 0.6 to 1.2 V, depending on the layer, so only the mean of many is a prediction. A state's shares are as the DFT code divides it among the atoms, and another division would give other shares.", "zero_of_the_shifts": "The blank only adds HfO₂ to HfO₂, which should shift nothing, yet its vacuum step lies 0.26 ± 0.05 V from that of the stack with no layer, for an unknown cause. So the zero of these shifts is unsure by about that much, and those from the blank were mostly more negative than the measured ones.", "threshold_shift_of_all_cells_V": {"mean": -0.656, "standard_error": 0.065, "cells": 125, "mean_from_the_stack_with_no_layer": -0.385}, "r2SCAN": {"vacuum_step_hafnia_less_silica_eV": -0.599, "slab_gap_eV": 2.946, "highest_filled_state_shares": {"Si": 0.0, "O": 0.9, "Hf": 0.03, "Po": 0.06, "Zr": 0.01}, "lowest_empty_state_shares": {"Si": 0.01, "O": 0.49, "Hf": 0.02, "Po": 0.44, "Zr": 0.05}, "threshold_shift_V": -1.18, "largest_force_left_eV_per_angstrom": 0.223, "dopants": {"Po": {"effective_coordination_number": 3.63, "oxygen_bond_angstrom": 2.091, "share_of_its_oxygens_on_Si": 0.0, "share_of_its_oxygens_on_Hf": 0.46}, "Zr": {"effective_coordination_number": 4.97, "oxygen_bond_angstrom": 2.077, "share_of_its_oxygens_on_Si": 0.32, "share_of_its_oxygens_on_Hf": 0.42}}, "Si_O_Si_bridges": 44, "oxygens_on_one_Si": 8, "O_O_bonds": 0}, "structure_from_the_learned_potentials": {"cell_angstrom": [10.5, 10.5, 30.0], "elements": "Si O O Si O O O O O O O O O O Si O O O O Si O Si O Si O O O Si O O Si O Si Si O O O O O Si O O Si Si Si Si Si O O O O O O Si Si O O O Si Si Si Si O O O O O O Si Si O O O O O Hf O O Hf Hf O O O Hf Hf O Hf O Hf O O Hf O O O O O O O O O O Hf Hf O Hf O Hf Hf Hf O O Hf O O O O O O O O Hf O O O O O O Hf O O Hf O Hf Hf O Hf O Hf Hf Hf O O O Po O O O Po O Zr O Zr O Po O Zr Zr O O Po O O O O O O O", "tags": "011000001100101101111111010100100110011011101011111001101100001100000110122221121212221222111222221221211121111121112211121121211222111122212122111111111111111111111111", "positions_angstrom": [[5.218, 5.362, 8.235], [1.899, 2.187, 10.512], [8.161, 3.7, 9.679], [4.324, 3.213, 6.346], [1.137, 1.319, 6.162], [6.629, 0.207, 6.365], [0.399, 10.289, 8.316], [4.559, 6.758, 7.676], [4.028, 5.8, 11.897], [5.656, 1.122, 12.749], [2.836, 3.386, 5.704], [2.194, 7.564, 6.892], [0.664, 8.177, 10.289], [7.838, 1.337, 8.482], [1.642, 3.412, 9.518], [9.538, 6.045, 10.295], [4.456, 1.588, 6.475], [9.046, 9.465, 9.873], [8.827, 7.096, 18.433], [1.924, 0.311, 16.997], [5.512, 5.368, 9.818], [4.599, 9.655, 9.632], [4.091, 10.428, 10.944], [5.479, 2.485, 11.82], [0.028, 6.51, 5.744], [7.745, 9.214, 11.999], [10.154, 7.907, 7.897], [0.049, 6.961, 11.204], [5.563, 3.87, 5.47], [4.366, 4.037, 7.769], [2.28, 2.577, 12.04], [4.326, 9.26, 6.524], [7.028, 4.199, 6.172], [9.388, 4.734, 9.34], [10.233, 10.073, 12.293], [3.38, 8.829, 8.888], [7.637, 2.713, 6.38], [5.805, 8.656, 10.136], [3.892, 2.602, 11.954], [1.472, 2.885, 6.441], [1.478, 6.415, 11.705], [6.502, 6.74, 11.843], [6.42, 8.361, 11.616], [0.607, 7.782, 6.574], [2.556, 5.278, 11.485], [0.201, 0.11, 6.695], [8.941, 10.173, 11.346], [6.006, 4.038, 12.152], [1.434, 1.703, 13.018], [10.012, 2.04, 16.432], [9.556, 9.945, 14.799], [1.792, 2.91, 8.032], [9.182, 0.542, 6.384], [5.553, 5.462, 11.437], [7.715, 2.123, 9.888], [9.522, 5.233, 7.793], [6.161, 2.189, 10.384], [2.576, 4.696, 9.95], [10.381, 8.952, 9.129], [7.81, 1.194, 6.88], [5.103, 0.162, 6.916], [3.623, 8.076, 7.463], [0.125, 3.819, 9.743], [8.492, 1.231, 11.023], [5.194, 0.178, 8.524], [0.514, 9.245, 5.86], [6.644, 5.122, 7.467], [0.252, 3.848, 5.968], [9.777, 5.136, 6.206], [4.561, 10.377, 12.519], [1.982, 4.118, 12.453], [8.309, 4.967, 5.484], [0.301, 1.727, 20.115], [5.464, 8.463, 22.705], [5.466, 5.744, 22.521], [1.968, 6.999, 24.102], [1.967, 5.745, 22.521], [7.223, 4.571, 20.839], [9.025, 5.864, 20.377], [5.462, 1.743, 24.094], [7.166, 4.373, 16.918], [3.712, 0.45, 24.459], [3.796, 9.969, 21.002], [7.213, 9.581, 22.991], [0.215, 4.336, 23.008], [1.962, 3.218, 22.712], [3.75, 8.252, 18.409], [7.211, 2.89, 24.528], [8.961, 1.743, 24.097], [8.964, 3.222, 22.715], [10.341, 6.74, 15.817], [0.09, 2.92, 18.212], [3.408, 6.885, 19.908], [7.213, 8.145, 24.524], [1.958, 0.495, 22.507], [8.968, 5.75, 22.527], [8.961, 0.496, 22.508], [1.966, 8.465, 22.704], [5.55, 7.142, 18.716], [0.212, 2.89, 24.53], [5.462, 0.492, 22.507], [0.352, 6.938, 20.109], [3.714, 4.333, 23.001], [2.051, 0.569, 20.387], [0.137, 4.586, 20.953], [5.353, 5.822, 20.314], [3.716, 8.147, 24.523], [1.917, 5.511, 20.387], [7.221, 3.228, 19.251], [5.413, 0.474, 17.126], [8.895, 9.637, 18.952], [3.701, 4.608, 20.94], [5.465, 6.997, 24.103], [5.39, 4.206, 19.073], [6.528, 8.989, 16.895], [3.668, 1.803, 20.039], [7.211, 0.449, 24.464], [3.718, 5.702, 24.476], [3.96, 4.669, 16.855], [10.497, 4.515, 16.97], [1.809, 7.453, 17.671], [3.715, 9.582, 22.987], [7.278, 7.042, 20.551], [1.892, 1.632, 18.012], [7.215, 5.702, 24.481], [1.908, 4.111, 18.87], [8.965, 8.468, 22.713], [0.151, 9.765, 20.811], [8.997, 0.689, 20.36], [5.465, 3.217, 22.709], [0.222, 5.703, 24.484], [1.961, 1.743, 24.095], [8.748, 1.892, 18.648], [5.439, 0.621, 20.436], [7.125, 8.434, 19.123], [2.142, 9.377, 19.287], [0.216, 9.584, 22.989], [0.21, 0.448, 24.464], [8.967, 7.0, 24.109], [0.251, 8.641, 19.007], [7.214, 4.336, 23.006], [6.955, 1.111, 16.002], [3.712, 2.891, 24.524], [0.219, 8.146, 24.523], [2.012, 6.772, 15.79], [0.583, 9.916, 17.382], [9.731, 7.258, 12.557], [1.696, 0.697, 15.481], [5.914, 7.789, 15.266], [7.26, 1.857, 20.741], [1.272, 10.411, 13.755], [4.342, 2.147, 16.705], [3.664, 3.161, 18.414], [7.965, 7.103, 15.372], [8.882, 0.401, 16.568], [5.915, 1.659, 18.642], [8.917, 5.634, 16.974], [9.617, 7.971, 14.376], [3.274, 10.256, 13.425], [5.552, 5.82, 14.809], [5.49, 3.988, 15.752], [7.131, 9.781, 20.778], [1.31, 8.3, 14.527], [5.321, 9.708, 18.903], [5.358, 8.949, 12.717], [4.028, 7.631, 16.37], [3.425, 10.114, 17.155], [8.916, 4.455, 18.892]]}, "structure_after_r2SCAN": {"cell_angstrom": [10.5, 10.5, 30.0], "elements": "Si O O Si O O O O O O O O O O Si O O O O Si O Si O Si O O O Si O O Si O Si Si O O O O O Si O O Si Si Si Si Si O O O O O O Si Si O O O Si Si Si Si O O O O O O Si Si O O O O O Hf O O Hf Hf O O O Hf Hf O Hf O Hf O O Hf O O O O O O O O O O Hf Hf O Hf O Hf Hf Hf O O Hf O O O O O O O O Hf O O O O O O Hf O O Hf O Hf Hf O Hf O Hf Hf Hf O O O Po O O O Po O Zr O Zr O Po O Zr Zr O O Po O O O O O O O", "tags": "011000001100101101111111010100100110011011101011111001101100001100000110122221121212221222111222221221211121111121112211121121211222111122212122111111111111111111111111", "positions_angstrom": [[5.218, 5.362, 8.235], [2.15, 2.293, 10.394], [8.14, 3.713, 9.674], [4.324, 3.213, 6.346], [1.137, 1.319, 6.162], [6.629, 0.207, 6.365], [0.399, 10.289, 8.316], [4.559, 6.758, 7.676], [3.977, 5.816, 11.857], [5.716, 1.086, 12.686], [2.836, 3.386, 5.704], [2.194, 7.564, 6.892], [0.634, 8.185, 10.322], [7.838, 1.337, 8.482], [1.651, 3.498, 9.481], [9.584, 6.007, 10.297], [4.456, 1.588, 6.475], [9.052, 9.484, 9.894], [7.929, 7.404, 18.328], [1.019, 0.664, 16.848], [5.49, 5.351, 9.814], [4.565, 9.68, 9.635], [4.027, 10.43, 10.964], [5.509, 2.499, 11.84], [0.028, 6.51, 5.744], [7.662, 9.198, 11.98], [10.154, 7.907, 7.897], [-0.029, 6.994, 11.268], [5.563, 3.87, 5.47], [4.366, 4.037, 7.769], [2.338, 2.6, 11.965], [4.326, 9.26, 6.524], [7.028, 4.199, 6.172], [9.403, 4.709, 9.34], [10.029, 10.059, 12.446], [3.38, 8.829, 8.888], [7.637, 2.713, 6.38], [5.762, 8.669, 10.126], [3.938, 2.611, 12.114], [1.472, 2.885, 6.441], [1.393, 6.473, 11.855], [6.45, 6.734, 11.83], [6.343, 8.337, 11.599], [0.607, 7.782, 6.574], [2.471, 5.364, 11.483], [0.201, 0.11, 6.695], [8.851, 10.188, 11.353], [6.001, 4.063, 12.153], [1.425, 1.616, 12.749], [9.069, 2.28, 16.265], [8.415, 10.103, 14.732], [1.792, 2.91, 8.032], [9.182, 0.542, 6.384], [5.505, 5.458, 11.428], [7.686, 2.143, 9.871], [9.522, 5.233, 7.793], [6.13, 2.226, 10.369], [2.428, 4.887, 9.906], [10.381, 8.952, 9.129], [7.81, 1.194, 6.88], [5.103, 0.162, 6.916], [3.623, 8.076, 7.463], [0.094, 3.717, 9.737], [8.431, 1.24, 11.026], [5.194, 0.178, 8.524], [0.514, 9.245, 5.86], [6.644, 5.122, 7.467], [0.252, 3.848, 5.968], [9.777, 5.136, 6.206], [4.548, 10.416, 12.528], [1.969, 4.119, 12.385], [8.309, 4.967, 5.484], [-0.547, 1.998, 19.937], [4.549, 8.739, 22.612], [4.55, 6.02, 22.428], [1.052, 7.275, 24.009], [1.051, 6.021, 22.428], [6.319, 4.851, 20.74], [8.118, 6.144, 20.284], [4.547, 2.019, 24.001], [6.222, 4.717, 16.814], [2.797, 0.726, 24.366], [2.911, 10.244, 20.895], [6.298, 9.857, 22.898], [-0.701, 4.612, 22.915], [1.046, 3.494, 22.619], [2.844, 8.561, 18.414], [6.296, 3.167, 24.435], [8.046, 2.019, 24.004], [8.049, 3.498, 22.622], [9.514, 7.219, 15.835], [-0.854, 3.235, 18.005], [2.522, 7.196, 19.918], [6.298, 8.421, 24.432], [1.042, 0.771, 22.414], [8.053, 6.026, 22.434], [8.046, 0.772, 22.415], [1.051, 8.741, 22.611], [4.631, 7.419, 18.68], [-0.703, 3.166, 24.437], [4.547, 0.768, 22.414], [-0.592, 7.27, 20.064], [2.799, 4.609, 22.908], [1.147, 0.827, 20.344], [-0.777, 4.882, 20.856], [4.443, 6.086, 20.235], [2.8, 8.423, 24.43], [0.977, 5.852, 20.314], [6.336, 3.518, 19.161], [4.492, 0.8, 17.061], [8.005, 9.953, 18.858], [2.752, 4.845, 20.789], [4.55, 7.273, 24.01], [4.486, 4.466, 18.966], [5.803, 9.133, 16.895], [2.748, 2.042, 19.834], [6.296, 0.725, 24.37], [2.802, 5.978, 24.383], [2.977, 5.018, 16.787], [9.54, 4.826, 16.738], [0.894, 7.668, 17.752], [2.8, 9.858, 22.894], [6.387, 7.316, 20.469], [0.956, 2.084, 17.695], [6.3, 5.978, 24.388], [0.914, 4.491, 18.75], [8.05, 8.744, 22.62], [-0.758, 10.072, 20.726], [8.119, 0.999, 20.263], [4.549, 3.494, 22.616], [-0.693, 5.979, 24.391], [1.046, 2.019, 24.002], [7.874, 2.214, 18.555], [4.564, 0.888, 20.342], [6.239, 8.702, 19.039], [1.207, 9.68, 19.217], [-0.699, 9.86, 22.896], [-0.706, 0.725, 24.371], [8.052, 7.276, 24.016], [-0.653, 8.939, 18.902], [6.299, 4.612, 22.913], [6.025, 1.265, 15.884], [2.797, 3.167, 24.432], [-0.696, 8.422, 24.43], [1.207, 6.986, 15.902], [-0.3, 10.26, 17.254], [9.537, 7.31, 12.526], [0.92, 0.899, 15.26], [5.163, 8.114, 15.217], [6.384, 2.158, 20.677], [1.228, 10.406, 13.665], [3.532, 2.53, 16.725], [2.661, 3.545, 18.396], [7.154, 7.355, 15.07], [7.961, 0.624, 16.456], [5.166, 1.863, 18.564], [8.015, 6.004, 16.812], [8.978, 8.29, 14.2], [3.329, 10.325, 13.56], [4.621, 6.196, 14.838], [4.537, 4.332, 15.725], [6.213, 10.065, 20.674], [0.717, 8.546, 14.547], [4.413, 9.982, 18.781], [5.279, 8.938, 12.689], [3.082, 7.973, 16.393], [2.499, 10.478, 17.101], [8.014, 4.783, 18.745]]}, "run_times": ["melt and quench of 2 cells with the learned potential PET-MAD, 64 runs (168 atoms): 2,238 to 5,325 s each on 4 vCPUs (AMD EPYC, Intel Xeon).", "r²SCAN relaxation, 127 runs (168 atoms): 553 to 5,381 s each on 16 vCPUs (AMD EPYC, Intel Xeon).", "HSE06 single point, 4 runs (168 atoms): 785 to 1,457 s each on 16 vCPUs (AMD EPYC, Intel Xeon)."]}